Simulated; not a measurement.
{"compound": "Zn4(dmae)4(Et)4", "formula": "C24H60N4O4Zn4", "g_per_mol": 730.3, "ligands_with_charges_guessed_from_their_bond_lengths": {"dmae": "CN(C)CC[O-], bound by 1 N and 1 O to 2 metal atoms", "Et": "C[CH2-], bound by 1 C"}, "crystal": "The start is a measured structure (at 150 K, Andrew L. Johnson et al., 2008, doi:10.1021/ic801591d; COD 4306768). Some of its sites were disordered, and only one of each was kept. As it's used here, it's in P2_1/c and is made of molecules, with 4 C24H60N4O4Zn4 in a primitive cell.", "method": "Plane-wave PAW DFT in VASP 6.6.1, at 520 eV, without spin–orbit coupling. rev-vdW-DF2 relaxed the crystal, with its cell and in its starting symmetry unless a mode at Γ proved clearly unstable, and the free molecule. r²SCAN-D4, r²SCAN+rVV10 and, in all but the dearest crystals, PBE0-D4 are single points on those structures. The compound is taken to stay this crystal and to evaporate whole: melting, other crystal forms, the loss of a ligand and decomposition weren't calculated, so a value doesn't show that it can be sublimed. Each molecule is in a cube that keeps it over 9 Å from its images, with a dipole correction. The crystal's k-mesh is 2×1×1 for its energies, in a primitive cell of 10.8×16.4×20.8 Å, and repeats over at least 10.5 Å for its relaxation. PBE0's exact exchange is cut off at 7 Å in both phases. No other size of molecule was tried in the vapour. Its vibrations weren't calculated, so it has no vapour pressure, and the crystal's stability is untested.", "known_errors": ["In a check against measurements, rev-vdW-DF2 met our marks for enthalpies and temperatures, but missed our mark for changes between like compounds. They're mostly halides, carbonyls, cyclopentadienyls and β-diketonates, with no amide or alkoxide. Some vibrations, single points and gases' shapes were redone after its first scores.", "On 69 measured crystals the enthalpy's mean error was 13% in rev-vdW-DF2, 13% in r²SCAN-D4, 19% in r²SCAN+rVV10 and 11% in PBE0-D4, with biases of +8%, +3%, +17% and +3%. Part of that is the measurements', as two of one compound differ by 13% on average, in the 39 that have several. In rev-vdW-DF2 the change between 92 like pairs was off by 14 kJ/mol (81% of its mean size), with the right sign in 40 of the 53 changes of 10 kJ/mol or more.", "On 29, the kelvins at which a measured pressure is reached were off by 8%, 12%, 8% and 12%, in that order of methods, and the pressures by a mean 1.0, 1.6, 1.0 and 1.7 powers of ten. For the 16 metal-organics, hypothetical packings included, log10 of the calculated pressure over the measured one averaged +1.2, +1.9, +0.1 and +2.4, and 9 M(acac)3's entropies of sublimation were 12 to 20% too high, which r²SCAN+rVV10's high enthalpies offset.", "Hypothetical packings were off by 24% in 25 enthalpies and 15% in 6 temperatures, in rev-vdW-DF2. The worst temperature, ZrBr4's, was off by -44%.", "A second DFT program, our DFT code, repeated 44 early crystals' static energies on the same structures. It differed by a mean 1.5% in r²SCAN+rVV10, but was always lower in rev-vdW-DF2: by 4 to 7% for compounds with carbon, and by up to 18% for halides.", "In small crystals, 680 eV (six tested) or finer grids (five) moved the static energies by 0.6% at most. Another 3 Å on the least vacuum and the mesh's least repeat (eleven) moved them by up to 0.3%, or 2% in SbI3. A larger cell for the vibrations moved six crystals' entropies by up to 1.6%, and their lowest optical modes by up to 7%, but in 39 whose first cell had forces of over 0.04 eV/Å it moved the entropy by up to 6%, and in 17 of those a low mode by 10 to 58%. ", "For a random 30 early molecules of over 35 atoms, a longer search of the gas's shapes, from another seed, gained at most 0.6 kJ/mol (0.3% of the static energy). "], "spin": {"net_unpaired_electrons": "0", "about": "No other spin of the crystal's own molecule was calculated. The monomer's spin was chosen separately."}, "sublimation": [{"change": "Zn4(dmae)4(Et)4, crystal → Zn4(dmae)4(Et)4, gas", "static_energy_kJ_per_mol": {"rev-vdW-DF2": 162.8, "r²SCAN-D4": 146.6, "r²SCAN+rVV10": 170.2, "PBE0-D4": 137.4, "range": "32.8 kJ/mol, 21% of their mean size"}, "enthalpy_at_298_K_kJ_per_mol_guessed_as_2RT_less": {"rev-vdW-DF2": 157.8, "r²SCAN-D4": 141.6, "r²SCAN+rVV10": 165.3, "PBE0-D4": 132.4, "range": "32.9 kJ/mol, 22% of their mean size"}}, {"change": "1/4 Zn4(dmae)4(Et)4, crystal → ZnC6H15NO (the monomer), gas", "static_energy_kJ_per_mol": {"rev-vdW-DF2": 128.3, "r²SCAN-D4": 139.0, "r²SCAN+rVV10": 148.4, "PBE0-D4": 133.8, "range": "20.1 kJ/mol, 15% of their mean size"}, "enthalpy_at_298_K_kJ_per_mol_guessed_as_2RT_less": {"rev-vdW-DF2": 123.4, "r²SCAN-D4": 134.0, "r²SCAN+rVV10": 143.4, "PBE0-D4": 128.9, "range": "20.0 kJ/mol, 15% of their mean size"}}], "parts_of_the_first_static_energy_kJ_per_mol": {"parting_the_rigid_molecules_in_rev-vdW-DF2": 173.1, "their_relaxing_in_the_gas_in_rev-vdW-DF2": -10.4, "the_D4_term_of_r²SCAN-D4": 101.4, "the_D4_term_of_PBE0-D4": 151.4}, "in_rev-vdW-DF2": {"mean_bonds_Å": {"measured": {"Zn–O": 1.978, "Zn–C": 1.981, "Zn–N": 2.205}, "relaxed_crystal": {"Zn–O": 2.001, "Zn–C": 1.983, "Zn–N": 2.247}, "gas": {"Zn–O": 2.009, "Zn–C": 1.98, "Zn–N": 2.256}}, "crystal": {"density_g_per_cm3": 1.425, "short_contacts_between_molecules_Å": {"H···H": 2.2, "C···H": 2.88, "C···C": 3.53}, "space_group": "P2_1/c", "hall_symbol": "-P 2ybc", "cell_Å_and_degrees": [20.797, 10.77, 16.387, 90.0, 111.954, 90.0], "fractional_sites": "Zn 0.3492 0.9426 0.8439; Zn 0.2921 0.2466 0.7653; Zn 0.2101 0.9276 0.6384; Zn 0.1507 0.0842 0.7857; O 0.3491 0.0940 0.7730; O 0.2599 0.8698 0.7619; O 0.2366 0.1870 0.8343; O 0.1521 0.0580 0.6656; N 0.4182 0.8685 0.7758; N 0.3583 0.3262 0.8965; N 0.1409 0.7689 0.6354; N 0.0749 0.2336 0.7137; C 0.3915 0.7664 0.9920; C 0.3263 0.4374 0.6547; C 0.1688 0.9353 0.4451; C 0.0912 0.0667 0.9232; C 0.3974 0.0892 0.7311; C 0.2628 0.2196 0.9246; C 0.2322 0.7609 0.7848; C 0.1105 0.1393 0.5991; C 0.4910 0.8732 0.8362; C 0.3991 0.7412 0.7439; C 0.4327 0.3213 0.9140; C 0.3368 0.4548 0.9022; C 0.1616 0.6600 0.5971; C 0.0678 0.7990 0.5862; C 0.0042 0.1835 0.6830; C 0.0813 0.3455 0.7672; C 0.4042 0.9566 0.7022; C 0.3408 0.2435 0.9570; C 0.1547 0.7506 0.7296; C 0.0969 0.2595 0.6396; C 0.3911 0.9056 0.9717; C 0.2662 0.3699 0.6685; C 0.2321 0.9462 0.5314; C 0.1183 0.9863 0.8655; H 0.3384 0.7300 0.9744; H 0.4198 0.7440 0.0624; H 0.4157 0.7106 0.9547; H 0.3628 0.4795 0.7160; H 0.3088 0.5132 0.6054; H 0.3572 0.3734 0.6314; H 0.1458 0.8415 0.4368; H 0.1812 0.9523 0.3859; H 0.1274 0.0016 0.4421; H 0.1327 0.1236 0.9703; H 0.0678 0.0119 0.9624; H 0.0507 0.1319 0.8832; H 0.4491 0.1248 0.7754; H 0.3805 0.1491 0.6716; H 0.2542 0.1437 0.9651; H 0.2356 0.3028 0.9362; H 0.2385 0.7628 0.8550; H 0.2599 0.6766 0.7757; H 0.0606 0.0940 0.5584; H 0.1366 0.1642 0.5533; H 0.4986 0.8125 0.8931; H 0.5055 0.9682 0.8609; H 0.5259 0.8422 0.8030; H 0.3439 0.7382 0.7011; H 0.4078 0.6792 0.8005; H 0.4304 0.7066 0.7066; H 0.4639 0.3573 0.9807; H 0.4442 0.3783 0.8652; H 0.4481 0.2248 0.9090; H 0.2807 0.4592 0.8866; H 0.3489 0.5126 0.8544; H 0.3640 0.4934 0.9691; H 0.1330 0.5759 0.6033; H 0.2175 0.6426 0.6306; H 0.1509 0.6766 0.5271; H 0.0332 0.7209 0.5871; H 0.0600 0.8191 0.5173; H 0.0539 0.8819 0.6152; H 0.9897 0.1640 0.7398; H 0.0013 0.0960 0.6472; H 0.9662 0.2500 0.6392; H 0.0485 0.4226 0.7284; H 0.1359 0.3754 0.7933; H 0.0656 0.3246 0.8229; H 0.3545 0.9297 0.6507; H 0.4451 0.9510 0.6738; H 0.3600 0.2828 0.0247; H 0.3675 0.1546 0.9587; H 0.1342 0.6595 0.7410; H 0.1274 0.8249 0.7498; H 0.1457 0.3122 0.6665; H 0.0580 0.3180 0.5888; H 0.4449 0.9415 0.9965; H 0.3643 0.9566 0.0082; H 0.2330 0.3253 0.6061; H 0.2326 0.4391 0.6831; H 0.2712 0.8767 0.5310; H 0.2571 0.0378 0.5348; H 0.0769 0.9224 0.8257; H 0.1612 0.9264 0.9074"}, "gas": {"Zn4(dmae)4(Et)4": {"search": "The learned potential OrbMol-v2 relaxed 40 shaken starts, with any groups turned, and no other isomer tried. DFT relaxed the shape that it has in the crystal's start, and the potential's lowest. The second ended lower, by 0.4 kJ/mol.", "ligand_atoms_at_bonding_distance": "Zn has 1 C and 1 N and 2 O (×4)", "dipole_D": 0.06, "structure_Å": "Zn -1.387 -0.730 -1.599; Zn -0.752 -0.947 1.876; Zn 2.047 -0.507 -0.749; Zn 0.095 2.183 0.467; O -0.970 -1.781 0.051; O 0.499 -0.105 -1.953; O -1.223 0.916 1.318; O 1.671 0.956 0.587; N -1.106 -2.752 -2.556; N -2.952 -0.996 2.372; N 3.112 0.833 -2.219; N 0.944 2.926 2.422; C -3.054 0.349 -3.798; C -0.044 -3.149 3.728; C 4.500 -1.887 0.184; C -1.409 4.668 -0.120; C -0.645 -3.142 -0.152; C -2.593 1.257 1.400; C 0.762 0.795 -3.012; C 2.454 1.074 1.759; C -2.395 -3.449 -2.624; C -0.489 -2.666 -3.884; C -3.554 -2.310 2.130; C -3.153 -0.577 3.763; C 3.697 0.018 -3.288; C 4.134 1.667 -1.579; C 1.866 4.037 2.164; C -0.098 3.323 3.373; C -0.186 -3.381 -1.589; C -3.463 0.001 1.412; C 1.986 1.656 -2.699; C 1.647 1.716 2.887; C -2.928 0.320 -2.266; C 0.439 -1.780 3.221; C 3.043 -2.141 -0.238; C -0.506 3.607 -0.771; H -2.144 0.744 -4.280; H -3.897 0.976 -4.145; H -3.220 -0.659 -4.216; H -0.180 -3.871 2.905; H -1.015 -3.076 4.247; H 0.661 -3.612 4.444; H 5.095 -1.447 -0.635; H 5.022 -2.812 0.490; H 4.567 -1.187 1.033; H -2.311 4.223 0.331; H -1.756 5.433 -0.840; H -0.888 5.212 0.688; H -1.515 -3.796 0.085; H 0.178 -3.459 0.519; H -2.903 1.870 0.531; H -2.794 1.870 2.307; H -0.094 1.478 -3.175; H 0.915 0.246 -3.969; H 3.375 1.668 1.561; H 2.791 0.080 2.114; H -2.272 -4.499 -2.963; H -3.057 -2.923 -3.327; H -2.874 -3.451 -1.636; H 0.446 -2.095 -3.804; H -1.168 -2.143 -4.573; H -0.266 -3.671 -4.298; H -3.117 -3.049 2.817; H -3.339 -2.615 1.096; H -4.654 -2.291 2.281; H -2.643 0.379 3.946; H -2.722 -1.331 4.437; H -4.231 -0.457 3.999; H 4.117 0.651 -4.097; H 2.933 -0.643 -3.719; H 4.500 -0.608 -2.873; H 4.934 1.028 -1.177; H 3.672 2.222 -0.751; H 4.580 2.388 -2.295; H 2.402 4.342 3.088; H 1.302 4.898 1.778; H 2.607 3.744 1.408; H 0.330 3.590 4.362; H -0.800 2.487 3.500; H -0.647 4.191 2.980; H 0.798 -2.906 -1.728; H -0.080 -4.470 -1.789; H -4.522 0.263 1.634; H -3.423 -0.465 0.416; H 2.279 2.253 -3.590; H 1.727 2.351 -1.886; H 0.875 1.004 3.215; H 2.305 1.945 3.754; H -3.870 -0.063 -1.832; H -2.826 1.354 -1.887; H 1.441 -1.889 2.768; H 0.576 -1.104 4.085; H 3.030 -2.866 -1.073; H 2.502 -2.632 0.590; H 0.368 4.107 -1.228; H -1.047 3.131 -1.609"}, "ZnC6H15NO (the monomer)": {"search": "The learned potential OrbMol-v2 relaxed 24 shaken starts, with its groups turned and its ligands swung about the metal. DFT relaxed the shape that it has in the crystal's start, and the potential's lowest. The second ended lower, by 0.4 kJ/mol.", "net_unpaired_electrons": 0, "ligand_atoms_at_bonding_distance": "Zn has 1 C and 1 N and 1 O", "dipole_D": 3.84, "structure_Å": "Zn 0.580 0.467 0.507; O -0.412 -0.138 1.936; N -0.770 -0.926 -0.741; C 1.395 2.080 -1.800; C -1.479 -0.997 1.630; C 1.913 1.474 -0.487; C -1.877 -0.124 -1.277; C -0.113 -1.680 -1.812; C -1.214 -1.809 0.357; H 2.184 2.636 -2.336; H 0.564 2.783 -1.630; H 1.025 1.307 -2.494; H -2.433 -0.431 1.522; H -1.641 -1.717 2.457; H 2.310 2.268 0.166; H 2.763 0.800 -0.692; H -2.329 0.478 -0.477; H -2.664 -0.768 -1.720; H -1.496 0.553 -2.054; H 0.746 -2.231 -1.403; H 0.251 -0.986 -2.583; H -0.804 -2.405 -2.288; H -0.390 -2.514 0.557; H -2.109 -2.395 0.057"}}}, "run_times": ["r²SCAN single point on a molecule, to choose its spin, in VASP (96 atoms): 143 s on 32 vCPUs (AMD EPYC).", "rev-vdW-DF2 relaxation of a crystal and its cell in VASP (384 atoms): 4,759 s on 32 vCPUs (AMD EPYC).", "single points on a crystal, up to r²SCAN+rVV10, in VASP (384 atoms): 2,652 s on 32 vCPUs (AMD EPYC).", "single points on a crystal, up to PBE0, in VASP (384 atoms): 23,358 s on 32 vCPUs (AMD EPYC).", "rev-vdW-DF2 single point on a molecule in its crystal's shape, in VASP (96 atoms): 202 s on 32 vCPUs (AMD EPYC).", "a search of a molecule's shapes, with the learned potential OrbMol-v2, 3 runs (24 to 96 atoms): 35 to 347 s each on 8 vCPUs (AMD EPYC, Intel Xeon).", "rev-vdW-DF2 relaxation of a molecule in VASP, 2 runs (96 atoms): 1,051 to 1,137 s each on 32 vCPUs (AMD EPYC).", "single points on a molecule, up to r²SCAN+rVV10, in VASP (96 atoms): 786 s on 32 vCPUs (AMD EPYC).", "single points on a molecule, up to PBE0, in VASP (96 atoms): 966 s on 32 vCPUs (AMD EPYC).", "r²SCAN single point on a molecule, to choose its spin, in VASP (24 atoms): 46 s on 16 vCPUs (AMD EPYC).", "rev-vdW-DF2 relaxation of a molecule in VASP, 2 runs (24 atoms): 247 to 589 s each on 16 vCPUs (AMD EPYC).", "single points on a molecule, up to r²SCAN+rVV10, in VASP (24 atoms): 254 s on 16 vCPUs (AMD EPYC).", "single points on a molecule, up to PBE0, in VASP (24 atoms): 117 s on 16 vCPUs (AMD EPYC)."]}